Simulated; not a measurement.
{"formula": "Mg2Pt2In", "space_group": "P4/mbm", "property": "relaxed structure and formation energy", "method": {"name": "r²SCAN", "program": "our DFT code", "known_error": "On alloys and other crystals with few anions or none in our tests, it missed measured formation enthalpies by 0.05 eV per atom and volumes by 1.5% on average. Its competing phases and elements may have used any of our builds. Put on one zero, their energies agreed within 0.13 meV per atom in nine of ten, but about one magnetic run in fifty ended in another state."}, "notes": ["A learned potential took the relaxation's first steps, and DFT finished it. No distortion of lower symmetry was looked for, except any that an order of spins or orbitals brings, so the crystal may be unstable against one.", "The values with spin–orbit coupling rest on a further run, with no atom moved. All the others leave it out. In our tests on six compounds, our DFT code and VASP differed by 0.01 eV per atom on average in the coupling's effect on the formation energy.", "The hull is built from a list of measured and predicted phases of these elements, in the same method. Most of those were relaxed by a learned potential and then loosely by DFT, which in a few left the potential's cell as it was.", "In our tests the cohesive energies of 22 transition metals missed by 0.4 eV per atom on average, and a compound carries its elements' errors in proportion.", "The states at the Fermi level are averaged over about 0.1 eV.", "The formation energy is relative to hcp Mg, fcc Pt and tetragonal In."], "structure": {"cell": {"a": 7.635, "c": 3.009}, "sites": [["Mg", "4g", 0.1435, 0.6435, 0], ["Pt", "4h", 0.3481, 0.8481, 0.5], ["In", "2b", 0, 0, 0.5]], "relaxed_in": "r²SCAN", "before_relaxation": {"source": "a calculated one from the Open Quantum Materials Database", "space_group": "P4/mbm", "cell": {"a": 7.695, "c": 3.034}, "sites": [["Mg", "4g", 0.1449, 0.6449, 0], ["Pt", "4h", 0.3497, 0.8497, 0.5], ["In", "2b", 0, 0, 0.5]]}}, "values": {"formation_energy_eV_per_atom": -0.708, "energy_above_hull_meV_per_atom": 73, "cohesive_energy_eV_per_atom": 4.14, "band_gap_eV": 0.0, "states_at_fermi_level_per_eV_per_atom": 0.24, "unenhanced_sommerfeld_coefficient_mJ_per_K2_per_mol_of_atoms": 0.57, "density_g_per_cm3": 10.48, "volume_Å3_per_atom": 17.54, "magnetic_order": "none", "formation_energy_with_spin_orbit_eV_per_atom": -0.672, "band_gap_with_spin_orbit_eV": 0.0, "states_at_fermi_level_with_spin_orbit_per_eV_per_atom": 0.25, "dimensions_of_bonding": 3, "is_polar": false, "nearest_neighbours_Å": {"Mg–Pt": 2.67, "Pt–In": 2.9}, "neighbours": {"Mg": "6 Pt (2 at 2.67 and 4 at 2.71 Å), 3 Mg (2 at 3.01 and 1 at 3.10 Å) and 4 In at 3.30 Å", "Pt": "6 Mg (2 at 2.67 and 4 at 2.71 Å), 2 In at 2.90 Å and 2 Pt at 3.01 Å", "In": "4 Pt at 2.90 Å, 2 In at 3.01 Å and 8 Mg at 3.30 Å"}, "lowest_mixture_of_other_formulas": [{"formula": "MgPt", "space_group": "P4/mmm", "share_of_atoms": 0.528, "formation_energy_eV_per_atom": -0.912, "structure_is_by_analogy": true}, {"formula": "Mg7Pt4In5", "space_group": "P-6m2", "share_of_atoms": 0.256, "formation_energy_eV_per_atom": -0.631, "structure_is_from": "our own calculations"}, {"formula": "MgPt3In5", "space_group": "C2/c", "share_of_atoms": 0.216, "formation_energy_eV_per_atom": -0.642, "structure_is_from": "Alexandria"}], "energy_above_that_mixture_meV_per_atom": 73}, "notes_on_the_results": {"notes": ["Another structure of this formula, one built by analogy with a form of Ca₂Pt₂In, in space group C2/c, lies 13 meV per atom above the crystal.", "No lower state came from starting with parallel spins."]}, "run_times": {"relaxation_and_ground_state": ["The learned potential PET-MAD, first guess at the structure, which DFT may not use (10 atoms): 17 s on 4 vCPUs (AMD EPYC).", "Our DFT code, r²SCAN single point, 5 runs (10 atoms): from 11 s (192 k-points, light settings) to 22 s (500 k-points) on 4 vCPUs (Intel Xeon), summing to 91 s.", "Our DFT code, r²SCAN relaxation (10 atoms, 216 k-points, 5 steps): 24 s on 4 vCPUs (Intel Xeon).", "Our DFT code, r²SCAN single point with band energies (10 atoms, 252 k-points, bands at 141 k-points): 5 s on 16 vCPUs (AMD EPYC).", "Our DFT code, r²SCAN single point with density of states (10 atoms, 108 k-points, 864-point k-mesh for the density of states): 21 s on 4 vCPUs (Intel Xeon).", "Our DFT code, r²SCAN+SOC single point with density of states (10 atoms, 108 k-points, 864-point k-mesh for the density of states): 11 s on 16 vCPUs (AMD EPYC).", "Together these used 14 vCPU-minutes."]}}